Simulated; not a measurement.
{"formula": "Pt5InTe", "space_group": "P4/mmm", "property": "electric field gradients and quadrupole couplings", "method": {"name": "r²SCAN", "program": "dft", "known_error": "These runs use's own PAW data, which differ from the ground state's."}, "notes": ["The gradients are for atoms at rest. Vzz is the tensor's principal value of largest size. A coupling is the size of eQVzz/h, for the isotope's tabulated quadrupole moment Q (Stone, IAEA, INDC(NDS)-0833, 2021). A site's number counts its element's sites in the structure's order.", "Spin–orbit coupling is left out, which can move the gradients at and beside Pt, In and Te. In our tests it moved some heavy elements' by next to nothing, and Bi's in Bi₂Se₃ by over half."], "caution": "Some of these results are doubtful; see the notes after them.", "values": {"sites": {"Pt1": {"Vzz_1e21_V_per_m2": -8.03, "asymmetry": 0.0, "Vzz_axis": "along c"}, "Pt2": {"Vzz_1e21_V_per_m2": 12.2, "asymmetry": 0.3, "Vzz_axis": "along c"}, "In": {"Vzz_1e21_V_per_m2": -1.07, "asymmetry": 0.0, "isotope": "115In", "quadrupole_coupling_size_MHz": 20.0, "highest_NQR_line_MHz": 3.34}, "Te": {"Vzz_1e21_V_per_m2": 2.85, "asymmetry": 0.0}}}, "structure": {"cell": {"a": 3.998, "c": 7.766}, "sites": [["Pt", "1a", 0, 0, 0], ["Pt", "4i", 0, 0.5, 0.2619], ["In", "1c", 0.5, 0.5, 0], ["Te", "1b", 0, 0, 0.5]], "relaxed_in": "r²SCAN", "starting_structure": "a calculated one from the Alexandria database"}, "ground_state": {"method": "r²SCAN", "program": "dft", "energy_above_hull_meV_per_atom": 73, "magnetic_order": "none"}, "notes_on_the_results": {"notes": ["By Löwdin's projections in the DFT code, Pt1's d orbitals hold 9.10 electrons, and dxy + dx²−y² − (dxz + dyz)/2 − dz² is +0.02, with z along the axis of Vzz; Pt2's d orbitals hold 9.09 electrons, and dxy + dx²−y² − (dxz + dyz)/2 − dz² is −0.01, with z along the axis of Vzz. These counts move charge from anions to cations, so they compare only between sites with like neighbours, and to about 0.03 electron. A positive imbalance makes Vzz more positive, but uneven p orbitals, which aren't counted, often outweigh it.", "The gradient at Pt1 and Pt2 is what is left of large parts that cancel.", "At In and Te, a coarser mesh of k-points may change the gradient by up to a quarter, or by 0.04 × 10²¹ V/m² where it is small.", "We haven't compared a gradient at Pt1 and Pt2 with measurement, so the known error doesn't cover it."]}, "run_times": {"this_property": ["r²SCAN single point with electric field gradients (7 atoms, 3,150 k-points): 49 s on 4 vCPUs (Intel Xeon).", "r²SCAN single point with electric field gradients on a coarser k-mesh as a check (7 atoms, 1,452 k-points): 14 s on 4 vCPUs (Intel Xeon).", "r²SCAN single point (7 atoms, 720 k-points): 20 s on 4 vCPUs (AMD EPYC).", "Together these used 5.5 vCPU-minutes."]}}